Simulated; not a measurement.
{"formula": "Y2GeCl2", "space_group": "P-3m1", "property": "relaxed structure and formation energy", "method": {"name": "r²SCAN+rVV10", "program": "dft", "known_error": "On layered crystals in our tests, it missed measured formation enthalpies by 0.08 eV per atom and volumes by 1.9% on average. Its competing phases and elements may have used any of our builds. Put on one zero, their energies agreed within 0.13 meV per atom in nine of ten, but about one magnetic run in fifty ended in another state."}, "notes": ["The hull is built from a list of measured and predicted phases of these elements, in the same method. Most of those were relaxed by a learned potential and then loosely by DFT, which in a few left the potential's cell as it was.", "In our tests the cohesive energies of 22 transition metals missed by 0.4 eV per atom on average, and a compound carries its elements' errors in proportion."], "caution": "Some of these results are doubtful; see the notes after them.", "structure": {"cell": {"a": 4.07, "c": 9.136}, "sites": [["Y", "2d", "1/3", "2/3", 0.1761], ["Ge", "1a", 0, 0, 0], ["Cl", "2d", "1/3", "2/3", 0.6544]], "relaxed_in": "r²SCAN+rVV10", "before_relaxation": {"source": "a calculated one from the Open Quantum Materials Database", "space_group": "P-3m1", "cell": {"a": 4.082, "c": 9.907}, "sites": [["Y", "2d", "1/3", "2/3", 0.1635], ["Ge", "1a", 0, 0, 0], ["Cl", "2d", "1/3", "2/3", 0.6786]]}}, "values": {"formation_energy_eV_per_atom": -1.961, "energy_above_hull_meV_per_atom": 0, "cohesive_energy_eV_per_atom": 5.04, "band_gap_eV": 0.24, "gap_is_direct": false, "least_direct_gap_eV": 0.72, "density_g_per_cm3": 4.07, "volume_Å3_per_atom": 26.21, "magnetic_order": "none", "dimensions_of_bonding": 2, "is_polar": false, "nearest_neighbours_Å": {"Y–Cl": 2.81, "Y–Ge": 2.85}, "neighbours": {"Y": "3 Cl at 2.81 Å and 3 Ge at 2.85 Å", "Ge": "6 Y at 2.85 Å [octahedron]", "Cl": "3 Y at 2.81 Å"}, "shortest_distances_of_other_pairs_Å": {"Y–Y": 3.98}, "lowest_mixture_of_other_formulas": [{"formula": "YCl3", "space_group": "Cmcm", "share_of_atoms": 0.533, "formation_energy_eV_per_atom": -2.705, "structure_is_from": "our own calculations"}, {"formula": "Y4Ge3", "space_group": "I-43d", "share_of_atoms": 0.467, "formation_energy_eV_per_atom": -1.031, "structure_is_by_analogy": true}], "energy_above_that_mixture_meV_per_atom": -37}, "notes_on_the_results": {"notes": ["DFT reaches this structure both by itself and after a learned potential has taken the relaxation's first steps. No distortion of lower symmetry was looked for, except any that an order of spins or orbitals brings, so the crystal may be unstable against one.", "With a gap as narrow as this crystal's, r²SCAN+rVV10 can put the wrong valley lowest, as it does in Ge.", "Through its 3 Cl, Y shares corners with 6 Y (Y–Cl–Y 93°). That count leaves out Ge.", "The strongest bonds, judged by their lengths, form layers, and the shortest contact between those is Cl–Cl at 3.67 Å.", "The formation energy is relative to hcp Y (ferromagnetic in r²SCAN+rVV10, unlike the real metal; the moments lower that metal by about 40 meV per Y atom), diamond Ge and Cl₂ molecules.", "The YCl₃ in the mixture lies 29 meV per atom below a measured form, which is in space group C2/m (COD 1528118).", "Another structure of this formula, one built by analogy with a form of Y₂GeI₂, in space group R-3m, lies 2 meV per atom above the crystal, which counts as a tie, and has nearly the same volume.", "The relaxed crystal is itself among the listed phases, one from OQMD.", "No moments survive from a start with parallel spins.", "The band gap is indirect, from Γ to M. The least direct gap lies at M.", "In r²SCAN+rVV10, a gap as narrow as this crystal's is often half the real one, or less."]}, "run_times": {"relaxation_and_ground_state": ["The learned potential PET-MAD, first guess at the structure, which DFT may not use (5 atoms): 13 s on 4 vCPUs (AMD EPYC).", "r²SCAN+rVV10 single point, 6 runs (5 atoms): from 3 s (108 k-points, light settings) to 7 s (72 k-points, spin-polarised) on 4 vCPUs (AMD EPYC), summing to 30 s.", "r²SCAN+rVV10 relaxation, 4 runs (5 atoms): from 3 s (72 k-points, 2 steps) to 13 s (324 k-points, 5 steps) on 4 vCPUs (AMD EPYC), summing to 27 s.", "r²SCAN+rVV10 single point with band energies, 2 runs (5 atoms, 243 k-points): 6 s (bands at 26 k-points) and 8 s (bands at 111 k-points) on 4 vCPUs (AMD EPYC).", "Together these used 5.6 vCPU-minutes."]}}